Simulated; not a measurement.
{"formula": "Ba5SrAu3", "space_group": "P2/m", "property": "relaxed structure and formation energy", "method": {"name": "r²SCAN", "program": "dft", "known_error": "On alloys and other crystals with few anions or none in our tests, it missed measured formation enthalpies by 0.05 eV per atom and volumes by 1.5% on average. Its competing phases and elements may have used any of our builds. Put on one zero, their energies agreed within 0.13 meV per atom in nine of ten, but about one magnetic run in fifty ended in another state."}, "notes": ["The values with spin–orbit coupling rest on a further run, with no atom moved. All the others leave it out.", "The hull is built from a list of measured and predicted phases of these elements, in the same method. Most of those were relaxed by a learned potential and then loosely by DFT, which in a few left the potential's cell as it was.", "In our tests the cohesive energies of 22 transition metals missed by 0.4 eV per atom on average, and a compound carries its elements' errors in proportion.", "The states at the Fermi level are averaged over about 0.1 eV.", "A label such as Ba1 counts that element's sites, in the structure's order.", "The formation energy is relative to bcc Ba, fcc Sr (ferromagnetic in r²SCAN, unlike the real metal; the moments lower that metal by about 8 meV per Sr atom) and fcc Au.", "Our list of phases has no other structure of this formula, so none was compared."], "values": {"formation_energy_eV_per_atom": -0.57, "energy_above_hull_meV_per_atom": 0, "cohesive_energy_eV_per_atom": 3.04, "band_gap_eV": 0.0, "states_at_fermi_level_per_eV_per_atom": 0.76, "unenhanced_sommerfeld_coefficient_mJ_per_K2_per_mol_of_atoms": 1.8, "density_g_per_cm3": 5.25, "volume_Å3_per_atom": 48.0, "magnetic_order": "none", "formation_energy_with_spin_orbit_eV_per_atom": -0.566, "band_gap_with_spin_orbit_eV": 0.0, "states_at_fermi_level_with_spin_orbit_per_eV_per_atom": 0.81, "dimensions_of_bonding": 3, "is_polar": false, "nearest_neighbours_Å": {"Sr–Au": 3.17, "Ba–Au": 3.27}, "neighbours": {"Ba1, Ba2, Ba3 and Ba5": "3 Au at 3.27 to 3.34 Å", "Ba4": "3 Au (1 at 3.30 and 2 at 3.31 Å)", "Sr": "3 Au (2 at 3.17 and 1 at 3.18 Å)", "Au1 and Au2": "6 Ba at 3.27 to 3.34 Å [octahedron, angles 86 to 94°]", "Au3": "2 Sr at 3.17 Å and 4 Ba (1 at 3.27, 1 at 3.28 and 2 at 3.31 Å)", "Au4": "1 Sr at 3.18 Å and 5 Ba (2 at 3.27, 2 at 3.28 and 1 at 3.33 Å)"}, "lowest_mixture_of_other_formulas": [{"formula": "Ba2Au", "space_group": "Fd-3m", "share_of_atoms": 0.667, "formation_energy_eV_per_atom": -0.562, "structure_is_from": "Alexandria"}, {"formula": "Sr3Au2", "space_group": "R-3", "share_of_atoms": 0.185, "formation_energy_eV_per_atom": -0.693, "structure_is_from": "the Materials Project"}, {"formula": "Ba3Au", "space_group": "P6_322", "share_of_atoms": 0.148, "formation_energy_eV_per_atom": -0.436, "structure_is_from": "our own calculations"}], "energy_above_that_mixture_meV_per_atom": -3}, "structure": {"cell": {"a": 7.66, "b": 4.793, "c": 23.536, "beta": 90.67}, "sites": [["Ba", "2m", 0.2711, 0, 0.8901], ["Ba", "2m", 0.2847, 0, 0.231], ["Ba", "2m", 0.2893, 0, 0.5652], ["Ba", "2n", 0.206, 0.5, 0.3963], ["Ba", "2n", 0.2271, 0.5, 0.0601], ["Sr", "2n", 0.2191, 0.5, 0.7277], ["Au", "1a", 0, 0, 0], ["Au", "1h", 0.5, 0.5, 0.5], ["Au", "2m", 0.013, 0, 0.67], ["Au", "2n", 0.4936, 0.5, 0.8302]], "relaxed_in": "r²SCAN", "before_relaxation": {"source": "a calculated one from the Alexandria database", "space_group": "P2/m", "cell": {"a": 7.774, "b": 4.846, "c": 23.367, "beta": 90.93}, "sites": [["Ba", "2m", 0.2743, 0, 0.8922], ["Ba", "2m", 0.3004, 0, 0.2369], ["Ba", "2m", 0.3152, 0, 0.5725], ["Ba", "2n", 0.1811, 0.5, 0.4047], ["Ba", "2n", 0.2235, 0.5, 0.0631], ["Sr", "2n", 0.2015, 0.5, 0.7317], ["Au", "1a", 0, 0, 0], ["Au", "1h", 0.5, 0.5, 0.5], ["Au", "2m", 0.0134, 0, 0.6693], ["Au", "2n", 0.4899, 0.5, 0.8292]]}}, "notes_on_the_results": {"notes": ["DFT reaches this structure both by itself and after a learned potential has taken the relaxation's first steps. No distortion of lower symmetry was looked for, except any that an order of spins or orbitals brings, so the crystal may be unstable against one.", "No lower state came from starting with parallel or opposed spins."]}, "run_times": {"relaxation_and_ground_state": ["The learned potential PET-MAD, first guess at the structure, which DFT may not use (18 atoms): 15 s on 4 vCPUs (AMD EPYC).", "r²SCAN single point (18 atoms, 15 k-points, spin-polarised): 83 s on 4 vCPUs (AMD EPYC).", "r²SCAN single point, 14 runs (18 atoms): from 11 s (48 k-points, light settings) to 83 s (48 k-points, spin-polarised, light settings) on 16 vCPUs, summing to 9.5 min.", "r²SCAN relaxation, 3 runs (18 atoms): from 23 s (18 k-points, 8 steps) to 44 s (126 k-points, 4 steps) on 16 vCPUs (AMD EPYC), summing to 98 s.", "r²SCAN single point with band energies (18 atoms, 56 k-points, bands at 111 k-points): 36 s on 16 vCPUs (AMD EPYC).", "r²SCAN single point with density of states (18 atoms, 24 k-points, 192-point k-mesh for the density of states): 34 s on 16 vCPUs (AMD EPYC).", "r²SCAN+SOC single point with density of states (18 atoms, 24 k-points, 192-point k-mesh for the density of states): 1.8 min on 16 vCPUs (AMD EPYC).", "Together these used 3.9 vCPU-hours."]}}